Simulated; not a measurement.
{"formula": "Ca2Ni3IrSi4", "space_group": "P-4m2", "property": "Bader charges", "method": {"name": "r²SCAN, with Bader's analysis of the density", "program": "our DFT code", "known_error": "In our tests on over 100 crystals, our DFT code's and VASP's mean charges of an element differed by 0.01 e in the median, and by about 0.3 e at most, in perchlorates, where our DFT code's match a calculation with all the electrons."}, "notes": ["Sites are numbered by element in the order of the structure's list, and are given only where an element's atoms differ by 0.05 e or more.", "A Bader charge is not an oxidation state: in a salt it's usually smaller, and in an alloy it also counts how the atoms share the space.", "Our own script averages the atoms' charges, and gives any maximum of the density on a bond between two like atoms of a non-metal or metalloid to those atoms.", "Electrons between the atoms, as in an electride, count as an atom's unless the density has a maximum there.", "The values leave out spin–orbit coupling."], "values": {"mean_charges_e": {"Ca": 1.37, "Ni": -0.67, "Ir": -1.89, "Si": 0.29}, "charges_of_unlike_sites_e": {"Ni1": -0.25, "Ni2": -0.89, "Si1": 0.11, "Si2": 0.12, "Si3": 0.46}, "mean_basin_volumes_Å3": {"Ca": 12.2, "Ni": 15.1, "Ir": 23.8, "Si": 14.7}}, "structure": {"cell": {"a": 3.925, "c": 9.883}, "sites": [["Ca", "2g", 0, 0.5, 0.2589], ["Ni", "1a", 0, 0, 0], ["Ni", "2g", 0, 0.5, 0.626], ["Ir", "1b", 0.5, 0.5, 0], ["Si", "1c", 0.5, 0.5, 0.5], ["Si", "1d", 0, 0, 0.5], ["Si", "2g", 0, 0.5, 0.8646]], "relaxed_in": "r²SCAN", "starting_structure": "a calculated one from the Alexandria database"}, "ground_state": {"method": "r²SCAN", "program": "our DFT code", "energy_above_hull_meV_per_atom": 10, "magnetic_order": "none"}, "run_times": {"this_property": ["Our DFT code, r²SCAN single point with Bader charges (10 atoms, 588 k-points): 61 s on 4 vCPUs (AMD EPYC)."]}}